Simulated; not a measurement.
{"formula": "Ca6Si2ON", "space_group": "Fm-3m", "property": "orbital make-up of the electronic states", "method": {"name": "r²SCAN, with Löwdin's projections of the states", "program": "our DFT code", "known_error": "In our tests on 61 crystals, our DFT code and VASP agreed within 0.05 eV on a centre and 1 point on a share nine times in ten, but another choice of orbitals often changes a share by 10 to 60% of itself, and typically moves a centre by 0.1 eV, or by 0.3 for an early metal's d and 0.7 for a metal's p."}, "notes": ["Our DFT code projects the states on free atoms' orbitals, made orthogonal by Löwdin's method, and our own script averages over energy, so counts and shares are approximate.", "A shell's centre is the mean energy of the middle 80% of its filled states, over all its element's atoms, and its marks are the means around their 10% and 90% points. Its count includes its share of the bonds, so a formally empty shell has one too.", "What a shell has below the lowest energy that is counted, as in the 2s bands of N, O and F, is left out, so its count can be short.", "Energies are from the Fermi level, and states are counted down to −12 eV. A shell may have gaps between its marks, so its centre is a mean and needn't be a level. Weight in a distant band can pull a mark far out, and the centre too.", "Densities of states are of both spins, and are converged to about 5%, except beside narrow peaks and in dips. Those at the Fermi level are averaged over about 0.1 eV, so beside a steep edge they take in its tail.", "The rest of the states lies in shells that aren't named, such as most elements' outer s, or in no orbital, as between the atoms. Most metals' empty p shells aren't projected on, so their neighbours' counts and shares take in part of that weight.", "The empty d shell of Ca is projected on for the shares, and not for the counts.", "The d shell of Ca is wide enough to take in part of the neighbours' states, so its weight at the Fermi level can be too high."], "structure": {"cell": {"a": 9.473}, "sites": [["Ca", "24e", 0.2518, 0, 0], ["Si", "8c", 0.25, 0.25, 0.25], ["O", "4a", 0, 0, 0], ["N", "4b", 0.5, 0.5, 0.5]], "relaxed_in": "r²SCAN", "starting_structure": "a calculated one from the Alexandria database"}, "values": {"filled_shells": {"Si 3p": {"electrons_per_atom": 4.2, "centre_eV": -0.76, "lower_mark_eV": -1.9, "upper_mark_eV": -0.1}, "O 2p": {"electrons_per_atom": 5.4, "centre_eV": -3.94, "lower_mark_eV": -4.1, "upper_mark_eV": -3.1}, "N 2p": {"electrons_per_atom": 4.9, "centre_eV": -1.57, "lower_mark_eV": -2.1, "upper_mark_eV": -0.8}}, "states_at_the_fermi_level_per_eV_per_atom": 0.49, "mean_states_per_eV_per_atom_in_ranges_from_the_fermi_level": {"−1.5 to 0 eV": 0.69, "−0.3 to 0 eV": 0.85, "0 to 0.3 eV": 0.26, "0 to 1.5 eV": 0.071}, "shares_at_the_fermi_level_percent": {"Si 3p": 61, "Ca 3d": 34, "N 2p": 2, "O 2p": 1, "the rest": 3}, "states_at_the_fermi_level_per_eV_per_atom_of_its_element": {"Ca 3d": 0.28, "Si 3p": 1.5, "O 2p": 0.027, "N 2p": 0.077}}, "ground_state": {"method": "r²SCAN", "program": "our DFT code", "energy_above_hull_meV_per_atom": 19, "magnetic_order": "none"}, "notes_on_the_results": {"notes": ["Within 1.5 eV of the Fermi level the density of states, per eV and atom and averaged over about 0.1 eV, is highest (1.01) at −0.85 eV. It stays above half of that from −1.13 to −0.03 eV. Unaveraged, it is under 0.002, as in a gap or a very light band, from about +0.78 to +1.23 eV."]}, "run_times": {"this_property": ["Our DFT code, r²SCAN single point with density of states, 2 runs (10 atoms, 7×7×7 k-mesh, 12×12×12 k-mesh for the density of states): 20 to 22 s each on 4 vCPUs (AMD EPYC).", "Of these, the runs added for the analysis of the shells (methods run: r²SCAN) used 80 vCPU-seconds.", "Of these, the runs added for the analysis of the Fermi level (methods run: r²SCAN) used 88 vCPU-seconds.", "A calculation may also rest on runs that weren't added for it."]}}